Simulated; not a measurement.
{"step": "SiH3N(CH3)2* → SiH2N(CH3)2* + H*", "covered_by": "N(CH3)2*, 6 in the cell, or 3.8 a nm²", "face": "PtSi(011)", "about": "Part of a network of reactions for the thermal atomic layer deposition of PtSi on itself. The slab was cut from the crystal at rev-vdW-DF2's lattice (a = 5.657, b = 3.626, c = 5.967 Å), and is 8.2 Å thick, with its lowest 50% of atoms held and Si outermost. In rev-vdW-DF2 it had the lowest surface energy of 37 endings of 9 low-index faces that aren't polar, each in its smallest cell, at chemical potentials midway between those of the film's equilibria with its two neighbouring solids. In rev-vdW-DF2's tests of this slab with Cl, CO and an adatom, a finer k-mesh than the energies' moved an energy of adsorption by up to 0.02 eV (1.4%), and more held layers by 0.11 eV (9.7%), where the percentages are of those energies' mean size.", "method": "Plane-wave PAW DFT in our DFT code. rev-vdW-DF2 made the structures and vibrations, from starts that learned potentials proposed, and r²SCAN+rVV10, optB88-vdW and RPBE are single points on those structures. optB88-vdW is close kin to rev-vdW-DF2, so their agreement shows little. RPBE has no dispersion, so it binds large fragments too weakly, to the slab and to each other. A star marks what is adsorbed. Energies are electronic, with no zero-point energy unless they say so. PET-MAD ran with D3 dispersion. The slab is Pt48Si48, with its lowest 48 atoms held, in a cell of 1.58 nm² by 25 Å, with a dipole correction. Its k-mesh is 2×2 shifted for structures and 2×2 shifted for energies, which are extrapolated from a Gaussian smearing of 0.2 eV. Each energy had a search for lower electronic states. rev-vdW-DF2's also tested for a magnet, and the other methods have spin only where it found one. In a bond or a structure the slab's atoms are marked (s) and the layer's (l), and z is from the slab's highest atom under the layer alone. Atoms count as bonded within 1.22 times the sum of their covalent radii plus 0.1 Å, and hollows of different stacking aren't told apart. Wavenumbers are with the slab held still, so by the reduced mass the stretch of a bond to one of its atoms is too low, by up to about half where that atom is much the lighter. The layer is held still too, so the stretch of a heavy atom's bond to one of its light atoms can be several times too low. The layer's copies are spectators, and whatever the equation names is added to them. Every structure has that same count, which stay whole on the slab but are arranged anew, and its energy is taken against the layer alone, as its own search arranged it, which needn't be the lowest way. What is added can squeeze the spectators into the rest of a small cell, which can cost more than on a wide face at this coverage. Only a metal atom that is added, bare or in a complex, may bond to spectators, and not if one of its ligands is their like. Any other bond to one counts as another species, and so as another step. Whether such a layer would form, or last at a process's temperature, isn't tested here. Each reactant and product is at its lowest found, in a cell of its own with the whole layer. But SiH3N(CH3)2* was sought by landing the free molecule, so a lower form may lie behind a barrier. A path may pass through such a form, and the values still count from the given one.", "the_layer_alone_in_rev-vdW-DF2": {"copies_by_their_bonds": {"N to 1 Si": 6}}, "search": "The learned potential PET-MAD began 18 scans and 40 guesses with the bonds half made, tried tops in 80 further arrangements of the spectators, and refined the lowest. DFT tried 3 of its lowest paths, and a lower one may exist. Moves between sites, of the spectators too, are taken to be faster than the step.", "known_errors": ["Against 15 barriers of small molecules on Ru, Rh, Ir and NiAl, derived from measurements (three are those of functionals that match molecular beams, one of them RPBE), the mean absolute error was 0.41 eV (46% of the mean size) in rev-vdW-DF2, 0.50 (55%) in r²SCAN+rVV10, 0.35 (39%) in optB88-vdW and 0.16 (18%) in RPBE. On average rev-vdW-DF2 put the 7 from the gas 0.56 eV (77%) too low, the 5 splittings on the surface 0.29 eV (31%) too low and the 3 recombinations 0.28 eV (22%) too high. In rev-vdW-DF2, 29 differences between them of over 0.2 eV (0.87 on average) were 58% off, and 86% had the right sign. So rev-vdW-DF2 missed our pass mark (0.2 eV and 25%, with differences under 50% off and 85% right in sign). RPBE met it. Trends between faces are barely tested. No measured case had a halogen, a precursor or a large ligand, or was on Mo or a silicide.", "That check is of clean faces. Among spectators only two values were checked, water's binding among O on Ru and CO's barrier to burning among O on Rh (with 0.44 of a layer, against the measured 0.5), and the mean absolute error was 0.18 eV (20% of the mean size) in rev-vdW-DF2, 0.33 (37%) in r²SCAN+rVV10, 0.18 (21%) in optB88-vdW and 0.27 (30%) in RPBE. These are too few for a pass.", "A lower arrangement may exist. A fragment that is no step's reactant has seldom had such a start.", "Of 161 random states and tops on covered faces, a search twice as long from another seed found one lower by over 0.1 eV for 29 (18%), by 1.12 eV at most, and only a higher one for 25. It found one for 1 of the 2 that had none.", "In 14 random cases with no spin in the narrower cells, VASP's r²SCAN+rVV10 gave the saddles' heights over their two ends within 0.008 eV of this program's on average (1.0% of their mean size), and 0.04 eV at worst."], "outcome": "The top is a saddle that was converged on DFT's forces, with a negative curvature along its mode. DFT relaxations from its two sides gave the structures before and after it. Those could stop at 0.05 eV/Å, so either may be a shelf and no true minimum.", "top_above_the_reactants_eV": {"covered": {"rev-vdW-DF2": 0.3, "r²SCAN+rVV10": 0.3, "optB88-vdW": 0.38, "RPBE": 0.34, "range": "0.08 eV, 24% of their mean size (0.08 eV without RPBE)"}, "clean": {"rev-vdW-DF2": 0.34, "r²SCAN+rVV10": 0.34, "optB88-vdW": 0.42, "RPBE": 0.47}}, "top_above_the_free_molecule_eV": {"covered": {"rev-vdW-DF2": -0.11, "r²SCAN+rVV10": -0.46, "optB88-vdW": -0.12, "RPBE": 2.07, "range": "2.53 eV, 367% of their mean size (0.35 eV without RPBE)", "signs": "differ, but only by RPBE's"}, "clean": {"rev-vdW-DF2": -1.05, "r²SCAN+rVV10": -1.29, "optB88-vdW": -1.0, "RPBE": 0.17}}, "rise_of_the_top_from_the_clean_face_eV": {"rev-vdW-DF2": 0.94, "r²SCAN+rVV10": 0.83, "optB88-vdW": 0.88, "RPBE": 1.9, "range": "1.07 eV, 94% of their mean size (0.11 eV without RPBE)", "signs": "agree"}, "rates": {"about": "By transition-state theory, at kT/h over the highest in free energy of the top and the two sides, with no tunnelling, diffusion or count of equivalent paths. Where two fragments meet, a constant is per site, and is to be multiplied by both coverages. The adsorbate's atoms vibrate harmonically on a rigid slab, with imaginary modes and those under 50 cm⁻¹ raised to that, which understates the entropy of what is loosely bound. They leave out the layer's own vibrations and the entropy of its arrangements. The products apart have no energy here, so no rise to them is counted.", "°C": [200, 300, 400], "forward": {"rev-vdW-DF2_zero_point_change_to_the_top_eV": -0.09, "rev-vdW-DF2_prefactor_over_the_top_at_300_°C_per_s": "2.8e+12", "log10_rate_constant_per_s": {"rev-vdW-DF2": [10.2, 10.6, 10.9], "r²SCAN+rVV10": [10.2, 10.6, 10.9], "optB88-vdW": [9.3, 9.9, 10.3], "RPBE": [9.7, 10.2, 10.6], "range": [0.9, 0.7, 0.6], "range_without_RPBE": [0.9, 0.7, 0.6]}}, "from_the_gas": {"about": "Of an ideal gas that is trapped at every collision, and then either leaves or takes this step, on 15 sites a nm². It assumes a free way to where the path begins, which may be a ready hole in the layer, so the real chance may be orders of magnitude lower.", "collisions_per_site_and_s_at_10_Pa": [9300.0, 8500.0, 7800.0], "log10_chance_per_collision_if_the_way_in_is_free": {"rev-vdW-DF2": [-5.7, -5.7, -5.8], "r²SCAN+rVV10": [-1.9, -2.6, -3.1], "optB88-vdW": [-5.5, -5.6, -5.6], "RPBE": [-28.8, -24.8, -22.0], "range": [26.9, 22.2, 18.9], "range_without_RPBE": [3.8, 3.1, 2.7]}}}, "in_rev-vdW-DF2": {"apart": {"SiH3N(CH3)2*": "N to 1 Si"}, "along_the_path": {"before": {"eV_against_the_top_on_the_structures_mesh": -0.3, "parting_Si10–H12_Å": 1.48, "bonded": "N to 1 Si"}, "top": {"eV_against_the_top_on_the_structures_mesh": 0.0, "parting_Si10–H12_Å": 1.61, "bonded": "N to 1 Si; Si to 1 Pt; H to 1 Si"}, "after": {"eV_against_the_top_on_the_structures_mesh": -1.5, "parting_Si10–H12_Å": 3.08, "bonded": "N to 1 Si; Si to 1 Pt and 1 Si; H to 1 Si"}}, "at_the_top": {"bonds_to_the_slab_Å": {"N5–Si(s)": [1.94], "Si10–Pt(s)": [2.89], "H12–Si(s)": [1.9]}, "own_bonds_Å": {"C1–N5": 1.49, "N5–C6": 1.49, "N5–Si10": 1.86, "Si10–H11": 1.52, "Si10–H12": 1.61, "Si10–H13": 1.49}, "bader_charge_e": -0.24, "bader_charges_e": {"C1": 0.26, "N5": -1.53, "C6": 0.26, "Si10": 2.4}, "work_function_eV": {"the_layer_alone": 3.67, "with_it": 3.46}, "wavenumbers_cm-1": "354i 101 116 150 214 236 267 279 304 334 370 460 565 613 689 763 884 891 1006 1042 1085 1106 1163 1170 1217 1381 1407 1418 1425 1440 1453 1980 2136 2925 2943 3014 3023 3056 3060", "to_the_nearest_spectators_Å": ["H13–H(l) 1.94", "H3–H(l) 2.16", "H2–N(l) 2.47"], "structure_Å": "C1 0.00 0.00 2.57; H2 0.17 1.07 2.38; H3 -1.03 -0.27 2.29; H4 0.17 -0.23 3.63; N5 0.95 -0.79 1.73; C6 2.35 -0.51 2.18; H7 2.45 -0.84 3.23; H8 2.54 0.56 2.10; H9 3.06 -1.05 1.54; Si10 0.61 -2.61 1.91; H11 0.53 -2.66 3.43; H12 -0.97 -2.81 1.66; H13 1.91 -3.28 1.63; Si(s) 0.69 -0.44 -0.15; Pt(s) 0.47 -2.75 -0.97; Si(s) -1.87 -2.95 -0.01; H(l) 3.75 -3.27 2.26; H(l) -2.97 0.65 2.47; N(l) 1.51 3.03 1.69"}}, "notes": ["The two faces' tops are bound in unlike ways, so their difference includes a change of path.", "In RPBE the reactant lies above the free molecule at this structure, so barriers and rates from that state mean little there."], "doubts": ["The barrier to getting through the layer from the gas has no estimate here, and may be what limits this step."], "run_times": ["a search for a fragment's layers with the learned potential PET-MAD (204 atoms): 10,237 s on 16 vCPUs (AMD EPYC).", "anneals by molecular dynamics, and relaxations with a learned potential, and not DFT (150 atoms): 107 s on one shared H100.", "relaxations with a learned potential, and not DFT (150 atoms): 2 s on one shared H100.", "rev-vdW-DF2 relaxation of a slab in our DFT code, 4 runs (150 atoms): 152 to 258 s each on 16 vCPUs (AMD EPYC).", "rev-vdW-DF2 single point on a slab in our DFT code, with a search for lower electronic states, 3 runs (150 to 163 atoms): 56 to 437 s each on 16 vCPUs (AMD EPYC, Intel Xeon).", "a search for a fragment's poses with the learned potential PET-MAD (109 atoms): 1,189 s on 16 vCPUs (Intel Xeon).", "a search for a step's saddles with the learned potential PET-MAD, 2 runs (109 to 163 atoms): 1,294 to 3,482 s each on 16 vCPUs (AMD EPYC).", "a search for a fragment's poses among spectators with the learned potential PET-MAD (163 atoms): 644 s on 16 vCPUs (AMD EPYC).", "rev-vdW-DF2 search for a saddle and its ends in our DFT code, with the learned potential PET-MAD choosing the steps (163 atoms): 1,938 s on 16 vCPUs (Intel Xeon).", "r²SCAN+rVV10 single point on a slab in our DFT code, with a search for lower electronic states, 2 runs (150 to 163 atoms): 190 to 363 s each on 16 vCPUs (AMD EPYC, Intel Xeon).", "optB88-vdW single point on a slab in our DFT code, with a search for lower electronic states, 2 runs (150 to 163 atoms): 40 to 62 s each on 16 vCPUs (AMD EPYC).", "RPBE single point on a slab in our DFT code, with a search for lower electronic states, 2 runs (150 to 163 atoms): 45 to 51 s each on 16 vCPUs (AMD EPYC).", "rev-vdW-DF2 force constants of an adsorbate by finite differences in our DFT code, 3 runs (163 atoms): 440 to 730 s each on 16 vCPUs (AMD EPYC)."]}